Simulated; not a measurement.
{"formula": "Ba2SrO3", "space_group": "Immm", "property": "point defect", "of": {"defect": "Sr on Ba's site"}, "method": {"name": "r²SCAN supercell at one k-point, searched from several starting structures in PBEsol, corrected for its size, and set against HSE06's band edges", "program": "VASP 6.6.1, with our DFT code for the band edges and the permittivity, and pydefect 0.10.1 for the correction", "known_error": "This sort of defect wasn't checked systematically, but donors' levels deeper than 0.1 eV were 0.4 eV from measured ones on average, and anion vacancies' 0.6 eV, and localised holes were up to 0.8 eV too deep; formation energies were 0.5 eV off for Schottky and Frenkel pairs, nearly all in halides, and a like calculation of neutral oxygen vacancies was 0.8 eV off."}, "notes": ["Charges from +2 to −2 were calculated, in a supercell of 54 atoms whose images lie 11.4 Å apart. There, at one mean-value k-point, away from Γ, VASP relaxed 17 defect structures with PBEsol, and then, with r²SCAN, the best at each charge that the defect held. A relaxation stops, often at its first step in the second functional, once it is predicted to gain under 4 meV more in the first or 8 meV in the second, and that gain is counted. One that runs out of steps may have up to 50 meV left. The size correction (after Kumagai and Oba) uses a static permittivity of 35 to 44 by axis.", "The remaining notes are on the crystal's structure and ground state.", "The gap in r²SCAN is typically 20 to 30% too narrow, by our tests."], "caution": "Some of these results are doubtful; see the notes after them.", "structure": {"cell": {"a": 3.813, "b": 5.417, "c": 11.556}, "sites": [["Ba", "4i", 0, 0, 0.3346], ["Sr", "2a", 0, 0, 0], ["O", "2d", 0.5, 0, 0.5], ["O", "4j", 0.5, 0, 0.154]], "relaxed_in": "r²SCAN", "starting_structure": "a calculated one from the Alexandria database"}, "values": {"host_band_gap_eV": 3.54, "stable_charges": [1, 0], "transition_levels": [{"charges": "+1/0", "above_valence_band_eV": 0.11, "below_conduction_band_eV": 3.43}], "formation_energy_with_fermi_level_at_valence_band_top_eV": {"+1": -0.2, "0": -0.09}, "formation_energy_with_fermi_level_in_mid_gap_eV": -0.09, "growth_for_these_energies": {"favours_the_defect": "most", "chemical_potentials_from_elements_at_0_K_eV": {"Sr": -0.43, "Ba": 0.0}, "in_equilibrium_with": ["the phases into which the crystal would decompose, in its place", "solid BaO from the Materials Project", "solid SrO from the Materials Project"]}, "unpaired_electrons": {"+1": 1, "0": 0}}, "ground_state": {"method": "r²SCAN", "program": "our DFT code", "energy_above_hull_meV_per_atom": 21, "magnetic_order": "none"}, "notes_on_the_results": {"notes": ["Aligned by the mean electrostatic potential, HSE06's valence-band top lies 0.74 eV below r²SCAN's, and its conduction-band bottom 0.31 eV above r²SCAN's, whose gap is 2.50 eV with the supercell's settings. Unless it is said below, a deep level stays put while those edges move, so its depth changes by that edge's shift.", "At the level (+1/0) the hole is localised on a single O (one with 3 Ba and 3 Sr neighbours), though it is at the point of spreading. Its energy is taken from the orbital that it empties, in the distorted cell with that orbital filled, since r²SCAN would spread it out, and moves with the valence-band top from r²SCAN to HSE06.", "At a charge of 0, it has 6 O at 2.58 to 2.77 Å, where Ba had 6 O at 2.70 to 2.83 Å. At a charge of +1 the defect has the localised hole. 75% of its orbital is on one O, with 7% on another O, 5.4 Å away. The first O's 3 bonds to Sr, of 2.58 to 2.69 Å, lengthen by 0.11 Å, and its 3 bonds to Ba, of 2.69 to 2.79 Å, lengthen by between 0.00 and 0.16 Å.", "These energies put the crystal 21 meV per atom above its competing phases of other formulas, which is within the functional's error, so it is taken as level with them, which narrows the chemical potentials' range or fixes them.", "These further numbers aren't settled. The distortion that traps the hole costs 0.90 eV, so that its light would peak at 2.53 eV.", "With the Fermi level at the valence-band top, the formation energy is 0.83 eV at a charge of +2. By these runs that charge is never stable, and in a larger cell the defect may not keep it.", "O₂ is taken as no richer than at 1000 K and 1 bar, and all else is at 0 K. With the Fermi level less than 0.20 eV above the valence-band top its energy is below zero, so it would form until it had pushed the Fermi level back. When neutral it costs about nothing, so it mixes freely with the host.", "The level (+1/0) lies so near the valence-band top that the charge +1 may not be stable. An electron that might trap itself beside it wasn't sought. Only the nearest neighbours are listed, so longer bonds may be left out. HSE06 often makes so wide a gap too narrow, by a few tenths of an eV or, in the widest, by over 2 eV, so levels may lie further from one edge or both than is given, and one just inside the true gap may be missed. The edges' error also passes into the formation energies of charged states, and of those with a shallow or localised carrier.", "Another form of this crystal is 2 meV per atom lower, so this one may be unstable to a distortion that this supercell can't hold."]}, "run_times": {"this_property": ["Our DFT code, r²SCAN single point (6 atoms, 72 k-points): 7 s on 4 vCPUs (AMD EPYC).", "Our DFT code, HSE06 single point (6 atoms, 72 k-points): 13 s on 16 vCPUs (AMD EPYC).", "Our DFT code, r²SCAN single point with band energies (6 atoms, 144 k-points, bands at 4 k-points): 7 s on 4 vCPUs (AMD EPYC).", "Our DFT code, r²SCAN DFPT Γ-point phonons, permittivity and Born charges with their ground state (6 atoms, 128 k-points, further k-points of its own for the field's response): 13 s on 16 vCPUs (AMD EPYC).", "pydefect, finite-size charge corrections, 17 runs: 2 s each on 4 vCPUs, summing to 34 s.", "Its runs, timed or not, include those on the perfect crystal, and any on an element, but not those behind its hull of competing phases."]}}